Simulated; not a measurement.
{"formula": "Ca3Fe2Ni4", "space_group": "C2/m", "property": "plasma frequency and Fermi velocity", "method": {"name": "r²SCAN", "program": "The DFT code and BoltzTraP2 26.3.1", "known_error": "In our tests on 28 metals, its plasma frequencies missed the measured ones by 13% in the median and were mostly too high, most of all in the magnets Fe and FeSn, at 1.7 and 2.6 times the measured."}, "notes": ["The sums over the Fermi surface are at 300 K, without spin–orbit coupling. The plasma frequency is Drude's, unscreened. All electrons are taken to have one mean free path λ, which isn't calculated. Correlations that make electrons heavier are left out.", "These are the figures of the magnetic order that is given, and can change much with that order.", "The remaining notes are on the crystal's structure and ground state.", "r²SCAN puts the magnetic metals Cr, Fe and Co too low in energy beside many of their compounds, so one that has been made can seem unstable, most of all where that element is among its competing phases.", "r²SCAN can give a metal moments that are too large, or that the real one lacks, and can choose the wrong order."], "caution": "Some of these results are doubtful; see the notes after them.", "structure": {"cell": {"a": 10.326, "b": 4.015, "c": 8.069, "beta": 103.82}, "sites": [["Ca", "2a", 0, 0, 0], ["Ca", "4i", 0.3715, 0, 0.6247], ["Fe", "4i", 0.3261, 0, 0.2176], ["Ni", "4i", 0.0809, 0, 0.6335], ["Ni", "4i", 0.2572, 0, 0.9169]], "relaxed_in": "r²SCAN", "starting_structure": "a calculated one from the Alexandria database"}, "values": {"plasma_frequency_eV": 2.28, "rms_fermi_velocity_1e5_m_per_s": 2.53, "resistivity_times_mean_free_path_1e-16_ohm_m2": 28.2, "lowest_plasma_frequency_eV": 1.18, "highest_plasma_frequency_eV": 2.89, "resistivity_times_mean_free_path_along_best_axis_1e-16_ohm_m2": 19.9, "resistivity_times_mean_free_path_along_worst_axis_1e-16_ohm_m2": 63.7}, "ground_state": {"method": "r²SCAN", "program": "dft", "energy_above_hull_meV_per_atom": 87, "magnetic_order": "antiferromagnetic"}, "notes_on_the_results": {"notes": ["The plasma frequency is 2.89 eV along b, 2.41 at 21° from the normal to the ab plane and 1.18 at 12° from [10−1], with a root mean square of 2.28. On their own k-mesh, these sums have 0.56 states per eV and atom at the Fermi level.", "The resistivity times λ is 19.9 × 10⁻¹⁶ Ω m² along b, 24.7 at 18° from the normal to the ab plane and 63.7 at 18° from a, with a harmonic mean of 28.2.", "A check of the slopes at some points suggests that the interpolation makes the plasma frequency about 4% too low."]}, "run_times": {"this_property": ["r²SCAN single point with band energies, 60 runs (18 atoms, 288 k-points, spin-polarised): from 50 s (bands at 271 k-points) to 3.1 min (bands at 326 k-points) on 16 vCPUs, summing to 99 min.", "BoltzTraP2, band interpolation and Boltzmann transport, 4 runs (18 atoms): from 4 s (16 bands, 69 irreducible k-points) to 13 s (18 bands, 1,357 irreducible k-points) on 4 vCPUs (AMD EPYC), summing to 28 s.", "BoltzTraP2, band interpolation and Boltzmann transport, 2 runs (18 atoms, 18 bands): 47 s (3,851 irreducible k-points) and 5.9 min (11,090 irreducible k-points) on 32 vCPUs (AMD EPYC).", "Together these used 30 vCPU-hours."]}}